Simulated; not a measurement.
{"formula": "BaAu2Bi2", "space_group": "P2_1/m", "property": "optical response and colour of a metal", "method": {"name": "r²SCAN+rVV10", "program": "dft", "known_error": "In our tests on 21 metals, its reflectance near 633 nm missed the measured one by 4 percentage points in the median, but by 19 to 28 in copper, TiN and AuAl₂, and in an earlier test by 38 in VN."}, "notes": ["The spectrum is that of independent particles, without local fields or spin–orbit coupling. The free electrons' damping isn't calculated, but taken as 0.1 eV. The transitions between bands are smeared by 0.1 eV, and their lifetimes, which would smooth peaks and dips, are left out.", "A reflectance is a flat surface's at normal incidence, and the colour is that of its mirror reflection in daylight. They and ε are means over polarisations. The film is free-standing and has that mean ε, and the sunlight is AM1.5G. The sphere is far smaller than the wavelength, and a value for a range is a mean over photon energy. The dip is the lowest clear local minimum from 390 to 750 nm, and its place is only rough.", "r²SCAN+rVV10 puts the filled d bands of Au too high, so any transitions from them begin too low, in a true metal by some tenths of an eV.", "The lowest plasmon is taken as the first energy at which ε₁ rises through zero with an ε₂ under 2, or under 5 if that zero is sharp. The strongest peak of energy loss can lie far higher. Over 8 eV ε₁ often grazes zero, so the plasmon can be many eV wide, and another zero could have counted. Its energy hasn't been tested against measurement."], "values": {"unscreened_plasma_energy_of_free_electrons_eV": 3.64, "least_unscreened_plasma_energy_over_polarisations_eV": 1.68, "polarisation_of_plasmon_and_onset": "in the direction in which the crystal conducts best", "lowest_plasmon_eV": 10.73, "interband_onset_eV": null, "reflectance_percent": {"450 nm": 51, "550 nm": 47, "633 nm": 49, "650 nm": 50}, "permittivity_at_633_nm": {"ε1": 1.8, "ε2": 16}, "dip_in_reflectance": {"wavelength_nm": 570, "reflectance_percent": 47}, "interband_ε2": {"0.5 eV": 38, "0.75 eV": 27, "1 eV": 20, "1.25 eV": 20, "1.5 eV": 23, "2 eV": 16, "3 eV": 13, "5 eV": 6.7}, "colour_CIELAB": {"L*": 75, "a*": 2, "b*": -4, "C*": 4}, "sunlight_absorbed_by_an_opaque_piece_percent": 46, "daylight_through_a_10_nm_film_percent": 27, "width_of_hyperbolic_range_eV": 0.0, "absorption_of_a_small_sphere_in_water_um2_per_um3": {"400 to 700 nm": 15, "700 to 1350 nm": 6.0}, "mean_interband_ε2_from_800_to_2500_nm": 24}, "structure": {"cell": {"a": 5.071, "b": 4.848, "c": 11.528, "beta": 91.59}, "sites": [["Ba", "2e", 0.2229, 0.25, 0.2438], ["Au", "2e", 0.2481, 0.25, 0.6383], ["Au", "2e", 0.8325, 0.25, 0.0027], ["Bi", "2e", 0.3237, 0.25, 0.8787], ["Bi", "2e", 0.7459, 0.25, 0.5023]], "relaxed_in": "r²SCAN+rVV10", "starting_structure": "a calculated one, made by putting other elements into a structure from the Materials Project or the Crystallography Open Database and relaxing it with the learned potential PET-OMat"}, "ground_state": {"method": "r²SCAN+rVV10", "program": "dft", "energy_above_hull_meV_per_atom": 0, "magnetic_order": "none"}, "notes_on_the_results": {"notes": ["The free electrons' plasma energy is 3.64 eV (4.3 along b, 4.3 along a and 1.7 perpendicular to the ab plane). The plasmon is given for light polarised in the direction in which the crystal conducts best. That polarisation's ε₁ first rises through zero at 1.40 eV, but with an ε₂ of 17 that is too damped to count as a plasmon. The lowest zero that is sharp, or has little loss, is the plasmon at 10.73 eV.", "For light polarised in the direction in which the crystal conducts best, the ε₂ of the transitions between bands is already over 1 at 0.3 eV, the lowest energy that is looked at, so no onset is given. A clear window, in which it stays under 1 just above the plasmon, is looked for only where the plasmon lies under 5 eV.", "At 633 nm, by axis, ε is −2.8 + 15i nearly perpendicular to the bc plane, 1.7 + 13i along b and 6.4 + 21i at 4° from c. Depending on the polarisation, the reflectance runs from 44 to 53%, a contrast of 9 points.", "The absorption of a small sphere of it in water has no strong, clear peak between 0.5 and 5 eV, but rises to 78 μm² per μm³ by 5 eV. The sphere's plasmon needs ε₁ near −3.5 and a small ε₂.", "From 0.3 eV, the lowest energy that is looked at, to 1.40 eV, ε₁ is negative for one polarisation and positive for another, and that is the widest of several such stretches. But to count as hyperbolic it has to be larger in size than ε₂ in both, and no such range is 0.05 eV wide. Within that stretch it comes nearest at 0.88 eV, where ε is −17 + 20i along b and 16 + 19i nearly perpendicular to the ab plane."]}, "run_times": {"this_property": ["r²SCAN+rVV10 single point with independent-particle optics (10 atoms, 210 k-points, 105-point k-mesh for the optics, 168 bands, k·p interpolation between the k-points): 46 s on 16 vCPUs (AMD EPYC)."]}}